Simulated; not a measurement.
{"formula": "Na3Sr2UO6", "space_group": "C2/m", "property": "relaxed structure and formation energy", "method": {"name": "r²SCAN+U (U = 1 eV on uranium)", "program": "dft", "known_error": "On oxides and halides of Ce and uranium in our tests, it missed measured formation enthalpies by 0.04 eV per atom on average."}, "notes": ["A learned potential took the relaxation's first steps, and DFT finished it. No distortion of lower symmetry was looked for, except any that an order of spins or orbitals brings, so the crystal may be unstable against one.", "The values with spin–orbit coupling rest on a further run, with no atom moved and the spins started along c. All the others leave it out.", "The hull is built from a list of measured and predicted phases of these elements, in the same method. Most of those were relaxed by a learned potential and then loosely by DFT, which in a few left the potential's cell as it was.", "The energies of the metals with a U, and of O₂, F₂ and Cl₂, each have a shift that is fitted to measured formation enthalpies.", "A label such as Na1 counts that element's sites, in the structure's order.", "The formation energy is relative to bcc Na, fcc Sr (ferromagnetic in r²SCAN, unlike the real metal; the moments lower that metal by about 8 meV per Sr atom), uranium's fitted energy and O₂'s fitted energy.", "Our list of phases has no other structure of this formula, so none was compared.", "The moments on uranium are the spins alone, without the orbital moment, which opposes the spin and is usually as large or larger. The real moments on uranium, and their order, may be quite different, or they may vanish.", "Uranium has no stable isotope, so this crystal is radioactive.", "The formation energy isn't corrected for spin–orbit coupling.", "In our tests on UO₂, CeO₂ and CeF₃, the gap in r²SCAN+U was about 1 to 3 eV too narrow (against the measured gaps in Chen and Kaltsoyannis, J. Phys. Chem. C 126, 11426, 2022; Lukens et al., Chemical Science, 2023; and Itoh et al., Journal of Luminescence, 2009).", "With spin–orbit coupling a gap in r²SCAN+U is usually too narrow, so it needn't be nearer the real one than the gap without.", "r²SCAN+U can choose the wrong magnetic order, or give one to a crystal that really has none."], "caution": "Some of these results are doubtful; see the notes after them.", "structure": {"cell": {"a": 6.168, "b": 10.756, "c": 5.896, "beta": 110.3}, "sites": [["Na", "2a", 0, 0, 0], ["Na", "4g", 0, 0.3455, 0], ["Sr", "4h", 0, 0.1677, 0.5], ["U", "2d", 0, 0.5, 0.5], ["O", "4i", 0.2763, 0, 0.7135], ["O", "8j", 0.2185, 0.3541, 0.7219]], "relaxed_in": "r²SCAN+U (U = 1 eV on uranium)", "before_relaxation": {"source": "a calculated one from the Alexandria database", "space_group": "C2/m", "cell": {"a": 6.211, "b": 10.837, "c": 5.985, "beta": 110.08}, "sites": [["Na", "2a", 0, 0, 0], ["Na", "4g", 0, 0.3475, 0], ["Sr", "4h", 0, 0.1677, 0.5], ["U", "2d", 0, 0.5, 0.5], ["O", "4i", 0.2763, 0, 0.7112], ["O", "8j", 0.2167, 0.3549, 0.7191]]}}, "values": {"formation_energy_eV_per_atom": -2.788, "energy_above_hull_meV_per_atom": 0, "band_gap_eV": 2.73, "gap_is_direct": true, "least_direct_gap_eV": 2.73, "density_g_per_cm3": 5.23, "volume_Å3_per_atom": 15.29, "magnetic_order": "ferromagnetic", "kind_of_order_is_decided_in_this_method": false, "net_moment_μB_per_formula_unit": 1.0, "band_gap_with_spin_orbit_eV": 2.49, "dimensions_of_bonding": 3, "is_polar": false, "nearest_neighbours_Å": {"U–O": 2.17, "Na–O": 2.43, "Sr–O": 2.5}, "neighbours": {"Na1": "6 O (4 at 2.49 and 2 at 2.78 Å) [NaO₆ octahedron, uneven bonds, angles 78 to 102°]", "Na2": "6 O (2 at 2.43, 2 at 2.46 and 2 at 2.89 Å) [NaO₆ octahedron, uneven bonds, angles 80 to 97°]", "Sr": "6 O (2 at 2.50, 2 at 2.51 and 2 at 2.52 Å) [SrO₆ octahedron, angles 74 to 99°]", "U": "6 O (2 at 2.17 and 4 at 2.18 Å) [UO₆ octahedron]", "O1": "1 U at 2.17 Å, 3 Na (2 at 2.43 and 1 at 2.78 Å) and 2 Sr at 2.50 Å", "O2": "1 U at 2.18 Å, 3 Na (1 at 2.46, 1 at 2.49 and 1 at 2.89 Å) and 2 Sr at 2.51 and 2.52 Å"}, "shortest_distances_of_other_pairs_Å": {"Na–Na": 3.32, "Na–U": 3.38, "Na–Sr": 3.45, "Sr–Sr": 3.56, "Sr–U": 3.57}, "lowest_mixture_of_other_formulas": [{"formula": "Na3UO4", "space_group": "Fmmm", "share_of_atoms": 0.667, "formation_energy_eV_per_atom": -2.647, "structure_is_by_analogy": true}, {"formula": "SrO", "space_group": "Fm-3m", "share_of_atoms": 0.333, "formation_energy_eV_per_atom": -3.05, "structure_is_from": "the Materials Project"}], "energy_above_that_mixture_meV_per_atom": -7}, "notes_on_the_results": {"notes": ["The lowest orders that were compared lie within 1 meV per magnetic atom of each other, so in this method the crystal would order only below about 10 K, if at all, unless other pairs of spins couple more strongly.", "Through its 6 O, each Na shares edges with 6 Na, 4 Sr and 2 U, and corners with 4 Sr and 2 U. Through its 6 O, Sr shares edges with 6 Na, 3 Sr and 3 U, and corners with 6 Na. Through its 6 O, U shares edges with 6 Na and 6 Sr, and corners with 6 Na.", "The relaxed crystal is itself among the listed phases, one from Alexandria.", "The magnetic order is undecided, since the lowest states are too close to rank with confidence.", "The gap depends on the order: in r²SCAN+U and on the same k-points, another state, with opposed spins and no net moment, has a gap that is 0.11 eV wider.", "Occupations of the f shells' natural orbitals, out of 1 for each spin, with U = 1 eV on uranium: U, majority 1.00, 0.24, 0.22 × 2, 0.09, 0.08 × 2 and minority 0.18, 0.17 × 2, 0.09, 0.08 × 2, 0.00. These 5f orbitals are found without spin–orbit coupling, which would mix them, so the real states are combinations of them.", "The electrons with a U may settle in several states, and this is the lowest that a search found in this cell.", "The band gap is direct, at a point near k = (0, 0.67, 0). Both edges of the gap belong to the majority spin. The valence bands are as high at Γ, to within 0.01 eV. Here k is in the reciprocal axes of the conventional cell."]}, "run_times": {"relaxation_and_ground_state": ["The learned potential PET-OMat, first guess at the structure, which DFT may not use (12 atoms): 13 s on 4 vCPUs (Intel Xeon).", "r²SCAN+U single point, 11 runs: from 10 s (12 atoms, 36 k-points, light settings) to 50 s (24 atoms, 18 k-points, spin-polarised, light settings) on 4 vCPUs (Intel Xeon), summing to 5.8 min.", "r²SCAN+U single point, 5 runs (spin-polarised): from 13 s (12 atoms, 240 k-points) to 64 s (24 atoms, 120 k-points) on 16 vCPUs, summing to 2.4 min.", "r²SCAN+U search for the lowest filling of the orbitals, 2 runs (12 atoms, 20 k-points, spin-polarised, light settings): 20 to 81 s each on 4 vCPUs (Intel Xeon).", "r²SCAN+U relaxation (12 atoms, 60 k-points, spin-polarised, 6 steps): 32 s on 16 vCPUs (AMD EPYC).", "r²SCAN+U single point with band energies, 2 runs (12 atoms, 240 k-points, spin-polarised): 32 s (bands at 27 k-points) and 43 s (bands at 96 k-points) on 16 vCPUs (Intel Xeon).", "r²SCAN+U single point with band energies (12 atoms, 36 k-points, bands at 16 k-points, spin-polarised): 34 s on 4 vCPUs (Intel Xeon).", "r²SCAN+U+SOC single point with band energies, 2 runs (12 atoms, 36 k-points): 60 s (bands at 16 k-points) and 89 s (with a search for the band edges over many further k-points) on 16 vCPUs.", "Together these used 2.3 vCPU-hours."]}}